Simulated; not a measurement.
{"material": "amorphous SiO₂/largely crystalline HfO₂ with an oxide layer of 75% Pr and 25% Sc", "family": "dipole layers between amorphous silica and largely crystalline hafnia", "design": {"dopant": "Pr", "codopant": "Sc", "share": 25}, "added_cations_1e14_per_cm2": {"Pr": 5.44, "Sc": 1.81}, "method": "Learned potentials made this structure. NEP89 quenched the two films, and PET-MAD relaxed them, and then, with every mass set to 25 u, melted the middle of the stack at 5000 K, held it at 3200 K for 4.5 ps, cooled it to 1400 K in 9 ps and then to 100 K, and relaxed it. r²SCAN in our DFT code at 500 eV (PAW, Γ point, dipole correction) then relaxed it for up to 12 steps, towards 0.12 eV/Å. Atoms tagged 0 stayed where the potentials put them, and those tagged 2 moved as one body. The undoped stacks' and crystalline oxides' values were calculated beforehand in our DFT code, with the same PAW files. A threshold shift is the vacuum step of a blank, which is the same stack with a layer of HfO₂, less this stack's. The learned potential is poor for open 4f shells, so it melted La in place of Pr, and only the DFT relaxation tells the two apart. There Pr is trivalent, with its 4f electrons held in the core, so their levels are left out of the gap.", "check_against_measurements": "This method missed its check: for six elements, differences between mean shifts were 0.32 V off, where 0.25 was allowed and predicting no change gives 0.44. That supports a large change's direction, and not its size. The other quantities are unchecked. No measured shift was compared for Pr. Measured with Sc alone, in other stacks: −0.05 V for a whole film of its oxide, with fixed charge taken out (Adachi et al., ECS Transactions 11(4), 157, 2007).", "limits": "There is no silicon channel, gate metal or fixed charge, and the layer was put at the interface by hand. The potentials have no explicit long-range electrostatics. PET-MAD's energies favour large dipoles more than r²SCAN's do, so it probably exaggerates differences between layers. The slab's free faces can set its gap. The melt's height is fixed by an assumed volume for each oxide, which the added thickness mostly repeats.", "note": "This is one small glass. Its step scatters from glass to glass by 0.6 to 1.2 V, depending on the layer, so only the mean of many is a prediction. A state's shares are as our DFT code divides it among the atoms, and another division would give other shares.", "caution": "Some of these results are doubtful; see the notes after them.", "zero_of_the_shifts": "The blank only adds HfO₂ to HfO₂, which should shift nothing, yet its vacuum step lies 0.26 ± 0.05 V from that of the stack with no layer, for an unknown cause. So the zero of these shifts is unsure by about that much, and those from the blank were mostly more negative than the measured ones.", "threshold_shift_of_all_cells_V": {"mean": -0.651, "standard_error": 0.072, "cells": 128, "mean_from_the_stack_with_no_layer": -0.387}, "r2SCAN": {"vacuum_step_hafnia_less_silica_eV": -1.191, "slab_gap_eV": 4.427, "highest_filled_state_shares": {"O": 0.95, "Si": 0.0, "Hf": 0.05, "Pr": 0.0, "Sc": 0.0}, "lowest_empty_state_shares": {"O": 0.41, "Si": 0.0, "Hf": 0.49, "Pr": 0.02, "Sc": 0.07}, "threshold_shift_V": -0.401, "largest_force_left_eV_per_angstrom": 0.467, "dopants": {"Pr": {"effective_coordination_number": 5.51, "oxygen_bond_angstrom": 2.432, "share_of_its_oxygens_on_Si": 0.69, "share_of_its_oxygens_on_Hf": 0.5}, "Sc": {"effective_coordination_number": 4.53, "oxygen_bond_angstrom": 2.048, "share_of_its_oxygens_on_Si": 0.36, "share_of_its_oxygens_on_Hf": 0.64}}, "Si_O_Si_bridges": 38, "oxygens_on_one_Si": 20, "O_O_bonds": 0}, "structure_from_the_learned_potentials": {"cell_angstrom": [10.5, 10.5, 29.0], "elements": "O O O Si O Si O Si O O O Si Si O Si O Si O O Si O O O Si Si O O O Si Si O Si O Si O Si O Si O Si O O Si O Si O O O O Si O O O O O O O O O O Si O Si O Si O O O O O Si O O O O O Hf O Hf Hf Hf Hf O O O O Hf O O Hf O O Hf O O Hf O O Hf O O O Hf O O O O Hf O Hf Hf O O O Hf O Hf O Hf O Hf O O Hf O O O O O O O O O O Hf Hf O Hf O Hf O O Hf O O Pr O Sc Pr O O O Pr Pr Pr Pr O O O O Sc O O O", "tags": "00010110010111000001011011011100011010101001101101001010110000110101000111112111221121212222221222112111212122122211121211122221211211212212211211111111111111111111", "positions_angstrom": [[5.747, 2.725, 7.619], [1.735, 3.892, 5.65], [0.318, 4.396, 7.797], [6.528, 2.794, 9.076], [6.294, 5.914, 7.479], [5.32, 3.236, 11.995], [2.207, 1.664, 11.395], [0.259, 4.372, 6.17], [9.318, 0.576, 5.389], [1.483, 1.558, 14.402], [5.131, 6.697, 5.383], [0.997, 7.884, 11.914], [0.74, 4.922, 9.288], [1.344, 3.738, 12.762], [8.843, 1.992, 6.049], [10.344, 5.91, 5.766], [7.461, 5.685, 8.581], [9.013, 8.357, 6.029], [1.593, 8.544, 7.753], [9.989, 9.123, 15.433], [6.5, 4.325, 5.428], [5.75, 8.982, 9.541], [0.729, 8.446, 10.345], [5.953, 2.95, 6.03], [1.727, 7.874, 9.223], [4.308, 7.192, 14.286], [3.918, 0.04, 8.616], [7.174, 6.714, 9.85], [1.765, 3.192, 14.307], [4.316, 8.977, 8.914], [9.634, 3.344, 5.559], [9.035, 6.769, 6.231], [1.346, 0.962, 8.421], [2.307, 3.236, 11.415], [5.624, 1.902, 12.865], [6.416, 5.857, 5.85], [1.579, 6.297, 9.004], [2.049, 9.017, 6.27], [7.269, 1.373, 9.431], [10.226, 0.905, 8.452], [8.022, 9.395, 10.439], [4.352, 7.884, 7.722], [3.193, 3.701, 6.379], [1.811, 3.924, 10.042], [6.854, 8.22, 10.488], [0.735, 9.336, 5.413], [3.205, 8.266, 9.894], [3.354, 7.941, 17.571], [9.304, 1.963, 7.618], [6.878, 1.744, 16.283], [8.743, 6.346, 7.803], [9.842, 10.011, 7.725], [8.948, 9.859, 16.508], [4.4, 3.028, 5.465], [1.715, 9.089, 12.68], [3.531, 5.275, 6.86], [5.627, 3.084, 10.375], [3.757, 3.828, 11.867], [7.236, 1.981, 5.714], [2.794, 10.474, 6.378], [9.833, 9.723, 6.125], [7.792, 6.409, 5.275], [8.216, 0.515, 10.441], [5.796, 2.962, 16.359], [3.943, 6.858, 6.486], [9.778, 0.845, 9.994], [7.516, 4.09, 8.898], [10.046, 7.418, 12.412], [2.828, 7.73, 5.672], [3.059, 2.506, 7.501], [2.815, 0.906, 7.73], [7.719, 1.848, 17.675], [1.955, 8.242, 19.918], [1.949, 2.645, 20.025], [2.991, 0.364, 18.032], [9.714, 7.552, 15.387], [0.179, 5.676, 23.294], [0.696, 3.701, 15.408], [8.994, 4.179, 18.395], [0.19, 6.734, 19.619], [1.93, 8.341, 22.19], [7.177, 5.677, 23.294], [8.808, 2.842, 20.022], [7.436, 7.85, 18.168], [7.179, 6.929, 21.711], [0.077, 7.986, 18.045], [8.928, 8.34, 22.192], [5.411, 2.875, 19.922], [7.176, 4.205, 21.907], [5.425, 3.09, 22.196], [0.177, 9.456, 21.907], [8.926, 4.529, 23.722], [7.179, 0.425, 23.3], [7.176, 1.679, 21.719], [5.967, 0.486, 15.81], [0.178, 0.424, 23.301], [5.432, 9.778, 23.722], [1.928, 4.527, 23.724], [10.337, 5.652, 15.646], [1.923, 5.557, 19.91], [7.18, 9.458, 21.903], [8.787, 4.478, 16.41], [7.004, 6.603, 19.593], [0.154, 2.802, 18.098], [5.423, 1.721, 23.673], [7.925, 1.994, 15.048], [1.926, 6.969, 23.662], [3.572, 6.596, 16.015], [5.428, 6.972, 23.664], [3.676, 5.677, 23.292], [5.154, 4.367, 17.892], [3.674, 4.204, 21.904], [8.926, 9.776, 23.725], [8.929, 1.719, 23.673], [1.745, 9.26, 17.913], [5.458, 0.381, 19.369], [3.842, 1.525, 19.541], [1.925, 1.717, 23.675], [8.911, 9.161, 18.452], [5.425, 4.531, 23.718], [1.85, 4.093, 18.537], [5.354, 7.98, 20.091], [5.348, 5.535, 16.257], [1.926, 3.087, 22.199], [0.177, 6.928, 21.709], [3.678, 6.93, 21.709], [1.93, 9.775, 23.72], [8.978, 5.637, 19.771], [8.93, 6.97, 23.666], [3.585, 2.882, 17.947], [7.079, 4.778, 18.393], [0.178, 1.677, 21.717], [3.303, 5.379, 17.802], [0.262, 5.328, 17.917], [8.926, 3.089, 22.198], [3.663, 6.96, 19.52], [3.675, 1.678, 21.717], [5.43, 8.341, 22.19], [9.105, 8.091, 20.17], [3.68, 0.424, 23.3], [3.682, 9.457, 21.906], [1.772, 6.156, 15.435], [7.058, 1.466, 19.649], [0.178, 4.204, 21.907], [1.857, 6.485, 11.943], [7.097, 4.586, 14.752], [0.284, 0.054, 18.451], [10.402, 1.501, 19.696], [7.093, 0.103, 13.596], [10.042, 5.083, 10.341], [9.617, 10.09, 14.151], [5.997, 4.578, 12.658], [3.773, 1.466, 15.917], [4.318, 6.56, 12.262], [10.141, 1.549, 16.098], [0.568, 0.437, 12.339], [3.279, 3.392, 14.786], [5.147, 5.593, 19.536], [9.323, 5.144, 13.931], [1.001, 9.573, 15.996], [10.395, 5.499, 12.257], [6.23, 8.076, 11.962], [8.588, 0.216, 19.702], [8.301, 0.996, 11.972]]}, "structure_after_r2SCAN": {"cell_angstrom": [10.5, 10.5, 29.0], "elements": "O O O Si O Si O Si O O O Si Si O Si O Si O O Si O O O Si Si O O O Si Si O Si O Si O Si O Si O Si O O Si O Si O O O O Si O O O O O O O O O O Si O Si O Si O O O O O Si O O O O O Hf O Hf Hf Hf Hf O O O O Hf O O Hf O O Hf O O Hf O O Hf O O O Hf O O O O Hf O Hf Hf O O O Hf O Hf O Hf O Hf O O Hf O O O O O O O O O O Hf Hf O Hf O Hf O O Hf O O Pr O Sc Pr O O O Pr Pr Pr Pr O O O O Sc O O O", "tags": "00010110010111000001011011011100011010101001101101001010110000110101000111112111221121212222221222112111212122122211121211122221211211212212211211111111111111111111", "positions_angstrom": [[5.747, 2.725, 7.619], [1.735, 3.892, 5.65], [0.318, 4.396, 7.797], [6.475, 2.842, 9.066], [6.294, 5.914, 7.479], [5.05, 3.478, 11.791], [1.951, 1.513, 11.453], [0.259, 4.372, 6.17], [9.318, 0.576, 5.389], [0.844, 1.288, 14.307], [5.131, 6.697, 5.383], [0.832, 7.75, 11.876], [0.63, 4.923, 9.293], [0.998, 3.566, 12.773], [8.843, 1.992, 6.049], [10.344, 5.91, 5.766], [7.461, 5.685, 8.581], [9.013, 8.357, 6.029], [1.593, 8.544, 7.753], [9.299, 8.759, 15.156], [6.5, 4.325, 5.428], [5.679, 8.961, 9.587], [0.616, 8.38, 10.308], [5.953, 2.95, 6.03], [1.664, 7.836, 9.213], [3.7, 7.351, 14.187], [3.918, 0.04, 8.616], [7.138, 6.728, 9.844], [1.269, 2.902, 14.309], [4.26, 8.969, 8.91], [9.634, 3.344, 5.559], [9.035, 6.769, 6.231], [1.346, 0.962, 8.421], [2.008, 3.087, 11.456], [5.618, 2.388, 12.822], [6.416, 5.857, 5.85], [1.566, 6.249, 9.012], [2.049, 9.017, 6.27], [7.171, 1.412, 9.43], [10.226, 0.905, 8.452], [8.011, 9.388, 10.262], [4.352, 7.884, 7.722], [3.193, 3.701, 6.379], [1.486, 3.784, 10.094], [6.849, 8.236, 10.453], [0.735, 9.336, 5.413], [3.145, 8.248, 9.89], [2.495, 7.664, 17.299], [9.304, 1.963, 7.618], [6.309, 1.441, 16.006], [8.743, 6.346, 7.803], [9.842, 10.011, 7.725], [8.162, 9.504, 16.127], [4.4, 3.028, 5.465], [1.531, 8.952, 12.661], [3.531, 5.275, 6.86], [5.422, 3.196, 10.225], [3.44, 3.756, 11.785], [7.236, 1.981, 5.714], [2.794, 10.474, 6.378], [9.833, 9.723, 6.125], [7.792, 6.409, 5.275], [8.124, 0.517, 10.379], [5.167, 2.598, 16.111], [3.943, 6.858, 6.486], [9.704, 0.861, 9.976], [7.516, 4.09, 8.898], [9.881, 7.278, 12.359], [2.828, 7.73, 5.672], [3.059, 2.506, 7.501], [2.815, 0.906, 7.73], [7.118, 1.578, 17.415], [1.073, 7.94, 19.63], [1.122, 2.386, 19.692], [2.039, 0.108, 17.793], [9.013, 7.199, 15.12], [-0.708, 5.353, 22.979], [0.277, 3.424, 15.496], [8.147, 3.878, 18.041], [-0.683, 6.419, 19.307], [1.042, 8.018, 21.875], [6.29, 5.354, 22.979], [7.933, 2.553, 19.725], [6.546, 7.546, 17.814], [6.292, 6.606, 21.396], [-0.799, 7.71, 17.77], [8.041, 8.017, 21.878], [4.562, 2.545, 19.754], [6.289, 3.882, 21.592], [4.538, 2.766, 21.882], [-0.71, 9.132, 21.592], [8.039, 4.206, 23.407], [6.292, 0.102, 22.985], [6.289, 1.355, 21.404], [5.456, 0.17, 15.456], [-0.709, 0.101, 22.986], [4.545, 9.454, 23.407], [1.041, 4.204, 23.409], [9.687, 5.334, 15.394], [1.089, 5.256, 19.551], [6.293, 9.135, 21.588], [8.058, 4.234, 16.078], [6.154, 6.301, 19.255], [-0.688, 2.522, 17.852], [4.536, 1.398, 23.358], [7.447, 1.71, 14.87], [1.039, 6.646, 23.347], [2.834, 6.414, 15.668], [4.54, 6.649, 23.349], [2.789, 5.354, 22.978], [4.336, 4.115, 17.393], [2.787, 3.88, 21.589], [8.039, 9.453, 23.41], [8.042, 1.396, 23.358], [0.899, 8.944, 17.71], [4.637, 0.302, 18.529], [2.993, 1.292, 19.238], [1.038, 1.394, 23.36], [8.009, 8.86, 18.124], [4.538, 4.208, 23.404], [1.033, 3.804, 18.14], [4.479, 7.673, 19.776], [4.527, 5.213, 15.779], [1.038, 2.763, 21.884], [-0.71, 6.605, 21.394], [2.791, 6.606, 21.394], [1.043, 9.452, 23.405], [8.116, 5.318, 19.436], [8.043, 6.647, 23.351], [2.822, 2.595, 17.642], [6.232, 4.468, 18.031], [-0.71, 1.354, 21.402], [2.465, 5.107, 17.395], [-0.559, 5.065, 17.615], [8.039, 2.766, 21.883], [2.81, 6.617, 19.194], [2.788, 1.355, 21.402], [4.543, 8.018, 21.875], [8.183, 7.767, 19.837], [2.793, 0.101, 22.985], [2.795, 9.134, 21.591], [1.105, 5.897, 14.921], [6.221, 1.233, 19.309], [-0.709, 3.881, 21.592], [1.717, 6.385, 11.826], [6.495, 4.107, 14.36], [-0.638, -0.221, 18.105], [9.5, 1.202, 19.396], [6.847, -0.25, 13.426], [9.862, 5.192, 10.23], [9.075, 9.725, 13.847], [5.568, 4.959, 12.31], [3.235, 0.969, 15.817], [4.055, 6.796, 12.131], [9.552, 1.143, 15.955], [0.249, 0.231, 12.26], [2.805, 2.916, 14.718], [4.298, 5.292, 19.116], [8.905, 4.764, 13.631], [0.267, 9.233, 15.766], [10.164, 5.348, 12.189], [6.252, 8.259, 11.964], [7.666, -0.114, 19.419], [8.129, 0.904, 11.922]]}, "notes_on_the_results": {"known_limit": "Where our DFT code holds a lanthanide's 4f shell in the core, it uses pslibrary's PAW files with an added f projector. That projector was set by agreement with VASP, so a repeat in VASP isn't wholly independent. "}, "run_times": ["melt and quench of 2 cells with the learned potential PET-MAD, 64 runs (164 atoms): 2,229 to 6,141 s each on 4 vCPUs (AMD EPYC, Intel Xeon).", "r²SCAN relaxation in our DFT code, 128 runs (164 atoms): 141 to 1,591 s each on 16 vCPUs (AMD EPYC, Intel Xeon).", "HSE06 single point in our DFT code, 4 runs (164 atoms): 401 to 1,098 s each on 16 vCPUs (AMD EPYC, Intel Xeon)."]}